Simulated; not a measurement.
{"formula": "AgSn2Se3S", "space_group": "R-3m", "property": "plasma frequency and Fermi velocity", "method": {"name": "r²SCAN+rVV10", "program": "The DFT code and BoltzTraP2 26.3.1", "known_error": "In our tests on 28 metals, its plasma frequencies missed the measured ones by 13% in the median and were mostly too high, most of all in the magnets Fe and FeSn, at 1.7 and 2.6 times the measured."}, "notes": ["BoltzTraP2 interpolated the bands from 80 irreducible k-points. The sums over the Fermi surface are at 300 K, without spin–orbit coupling. The plasma frequency is Drude's, unscreened. All electrons are taken to have one mean free path λ, which isn't calculated. Correlations that make electrons heavier are left out."], "structure": {"cell": {"a": 7.897, "c": 19.683}, "sites": [["Ag", "6c", 0, 0, 0.3591], ["Sn", "3a", 0, 0, 0], ["Sn", "9d", 0.5, 0, 0.5], ["Se", "18h", 0.1619, 0.8381, 0.0841], ["S", "6c", 0, 0, 0.2364]], "relaxed_in": "r²SCAN+rVV10", "starting_structure": "a calculated one from the Alexandria database"}, "values": {"plasma_frequency_eV": 3.04, "rms_fermi_velocity_1e5_m_per_s": 4.51, "resistivity_times_mean_free_path_1e-16_ohm_m2": 25.3, "lowest_plasma_frequency_eV": 2.96, "highest_plasma_frequency_eV": 3.19, "resistivity_times_mean_free_path_along_best_axis_1e-16_ohm_m2": 23.0, "resistivity_times_mean_free_path_along_worst_axis_1e-16_ohm_m2": 26.6}, "ground_state": {"method": "r²SCAN+rVV10", "program": "dft", "energy_above_hull_meV_per_atom": 55, "magnetic_order": "none"}, "notes_on_the_results": {"notes": ["The plasma frequency is 2.96 eV in the ab plane and 3.19 along c, with a root mean square of 3.04. On their own k-mesh, these sums have 0.44 states per eV and atom at the Fermi level.", "The resistivity times λ is 26.6 × 10⁻¹⁶ Ω m² in the ab plane and 23.0 along c, with a harmonic mean of 25.3."]}, "run_times": {"this_property": ["r²SCAN+rVV10 single point with band energies, 3 runs (14 atoms, 5×5×5 k-mesh): from 16 s (bands at 32 k-points) to 40 s (bands at 320 k-points) on 16 vCPUs (Intel Xeon), summing to 78 s.", "BoltzTraP2, band interpolation and Boltzmann transport, 2 runs (14 atoms, 4 bands): 3 s (32 irreducible k-points) and 4 s (80 irreducible k-points) on 4 vCPUs (AMD EPYC).", "Together these used 21 vCPU-minutes."]}}